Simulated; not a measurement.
{"formula": "Ho(TeO3)Cl", "space_group": "Pnma", "property": "lattice thermal conductivity", "of": {"temperature_K": 600}, "method": {"name": "the phonons' Boltzmann equation with three-phonon, four-phonon and isotope scattering, and wave-like tunnelling between branches, on forces from r²SCAN", "program": "Our DFT code, phono3py 4.13 and FourPhonon 1.3, with our own scripts for the force constants", "known_error": "In our test of r²SCAN near 300 K on 7 crystals with such strongly damped phonons, it was typically a factor of 1.4 from the measured value, and mostly too low."}, "notes": ["The conductivity is a mean over directions, for the perfect lattice as it is at 0 K, whether or not that survives to this temperature.", "The force constants were fitted to the forces in 58 randomly displaced supercells, with Born charges found by perturbation theory in our DFT code with r²SCAN.", "The strongest bonds set the cubic forces' share, which says little of a loosely held atom.", "The carriers' medians are weighted by the heat that each mode carries, and that of the free path needn't be the product of the other two. These medians follow whichever modes still carry the heat, so more scattering can raise them.", "The carriers' speed along a direction is only its part that way, and the figures that name no direction are of the mean.", "Branches are counted from the lowest at each wavevector.", "The phonons' mesh has 245 wavevectors, and a listed mode's share of the heat is that of all its equivalent wavevectors together. The modes nearest Γ also stand for the longer waves that the mesh misses, so their shares, and those of the lowest frequencies, depend on the mesh. The four-phonon rates are sampled at random, so the lifetime and share of a mode that is scattered mostly that way can be far off.", "Tunnelling between branches is in the conductivity, and is left out of the shares of the heat and of the medians.", "The 4f levels of Ho, which scatter phonons and hold heat in a real crystal, are left out.", "Wavevectors q are in the reciprocal axes of the conventional cell.", "Our tests of these vibrations against measurement had no crystal with a partly filled 4f shell in the core.", "The values leave out spin–orbit coupling.", "The remaining notes are on the crystal's structure and ground state.", "Ho is calculated as trivalent, with its 4f electrons held in the core, so their moment and levels are left out. Its PAW file is pslibrary's, regenerated with an added f projector that was set by agreement with VASP.", "The gap in r²SCAN is usually too narrow, but the 4f levels that are left out, above all Pr's and Tb's, can really lie inside a wide gap, and make the real one narrower still.", "The ground state's values with spin–orbit coupling are our DFT code's without it, plus the changes that VASP finds in r²SCAN, since our DFT code can't add it with our PAW files that hold 4f electrons in the core."], "caution": "Some of these results are doubtful; see the notes after them.", "structure": {"cell": {"a": 7.381, "b": 6.936, "c": 9.04}, "sites": [["Ho", "4c", 0.0914, 0.25, 0.0362], ["Te", "4c", 0.1857, 0.25, 0.6306], ["Cl", "4c", 0.4239, 0.25, 0.1904], ["O", "4c", 0.2407, 0.25, 0.8299], ["O", "8d", 0.143, 0.5663, 0.0667]], "relaxed_in": "r²SCAN", "starting_structure": "a measured one from the Crystallography Open Database"}, "values": {"conductivity_W_per_m_K": 0.98, "conductivity_by_axis_W_per_m_K": {"a": 0.52, "b": 1.5, "c": 0.95}, "isotopically_pure_conductivity_W_per_m_K": 0.98, "conductivity_in_100_nm_grains_W_per_m_K": 0.91, "conductivity_by_axis_within_one_100_nm_grain_W_per_m_K": {"a": 0.49, "b": 1.3, "c": 0.9}, "frequency_below_which_heat_is_carried_in_100_nm_grains_cm-1": {"50%": 43, "90%": 236}, "percent_of_heat_by_the_lowest_three_branches_in_100_nm_grains": 51, "lattice_thermal_diffusivity_mm2_per_s": 0.48, "isochoric_heat_capacity_MJ_per_m3_K": 2.02, "heat_carriers": {"median_free_path_nm": 5.1, "median_speed_km_per_s": 2.0, "median_lifetime_ps": 2.2, "percent_of_heat_capacity_that_carries_half_the_heat": 1.3}, "heat_carriers_along_the_best_direction": {"median_speed_km_per_s": 2.0, "median_lifetime_ps": 1.9, "percent_of_heat_capacity_that_carries_half_the_heat": 0.81}, "heat_carriers_along_the_worst_direction": {"median_speed_km_per_s": 1.2, "median_lifetime_ps": 2.7, "percent_of_heat_capacity_that_carries_half_the_heat": 0.57}, "frequency_below_which_heat_is_carried_cm-1": {"50%": 42, "90%": 197}, "percent_of_heat_by_frequency_cm-1": {"0 to 50": 62, "50 to 100": 15, "100 to 150": 8, "150 to 200": 5, "200 to 250": 1, "250 to 300": 2, "300 to 350": 1, "350 to 400": 1, "400 to 450": 0, "450 to 500": 1, "over 500": 4}, "percent_of_heat_by_branch": {"1": 13, "2": 25, "3": 17, "4": 9, "5": 3, "6": 1, "7 to 72": 32}, "modes_that_carry_the_most_heat": [{"branch": 2, "at": "q = (0, 1/7, 0)", "equivalent_wavevectors": 2, "frequency_cm-1": 14, "speed_km_per_s": 2.0, "lifetime_ps": 53, "percent_of_heat": 4.4}, {"branch": 3, "at": "q = (0, 1/7, 0)", "equivalent_wavevectors": 2, "frequency_cm-1": 37, "speed_km_per_s": 5.0, "lifetime_ps": 6.2, "percent_of_heat": 3.2}, {"branch": 3, "at": "q = (1/7, 1/7, 0)", "equivalent_wavevectors": 4, "frequency_cm-1": 37, "speed_km_per_s": 4.9, "lifetime_ps": 3.7, "percent_of_heat": 3.1}, {"branch": 2, "at": "q = (1/7, 1/7, 1/5)", "equivalent_wavevectors": 8, "frequency_cm-1": 35, "speed_km_per_s": 2.9, "lifetime_ps": 4.6, "percent_of_heat": 2.5}, {"branch": 4, "at": "q = (0, 0, 1/5)", "equivalent_wavevectors": 2, "frequency_cm-1": 33, "speed_km_per_s": 4.3, "lifetime_ps": 5.8, "percent_of_heat": 2.4}, {"branch": 2, "at": "q = (1/7, 1/7, 0)", "equivalent_wavevectors": 4, "frequency_cm-1": 21, "speed_km_per_s": 2.1, "lifetime_ps": 13, "percent_of_heat": 2.0}, {"branch": 2, "at": "q = (0, 1/7, 1/5)", "equivalent_wavevectors": 4, "frequency_cm-1": 31, "speed_km_per_s": 3.0, "lifetime_ps": 5.8, "percent_of_heat": 1.9}, {"branch": 2, "at": "q = (2/7, 1/7, 1/5)", "equivalent_wavevectors": 8, "frequency_cm-1": 38, "speed_km_per_s": 3.6, "lifetime_ps": 2.7, "percent_of_heat": 1.9}], "heat_capacity_weighted_anharmonic_linewidth_percent_of_frequency": 7.7, "that_linewidth_without_four_phonon_scattering_percent": 4.4, "cubic_forces_at_classical_thermal_displacements_percent_of_harmonic": 23, "four_phonon_percent_of_heat_carrying_phonons_scattering": 34, "tunnelling_percent_of_conductivity": 34}, "ground_state": {"method": "r²SCAN", "program": "our DFT code", "energy_above_hull_meV_per_atom": 0, "magnetic_order_without_4f_moments": "none"}, "notes_on_the_results": {"notes": ["The conductivity would be 43% higher without four-phonon scattering, and unchanged in the relaxation-time approximation.", "Our own correction for the longest sound waves, which phono3py's mesh samples poorly, gives 9% of the conductivity.", "The grains' walls are taken to scatter every phonon. The conductivity in grains includes 0.33 W/(m K) of tunnelling, which was calculated again with the walls' scattering added to the modes' widths. The values by axis within one grain include tunnelling.", "Tunnelling isn't calculated again for the mean values without four-phonon scattering and with one isotope of each element, but is held at 0.33 W/(m K).", "By the fitted force constants, the lowest optical mode at Γ is 32 cm⁻¹, moving the atoms mostly along b, with 53% of its kinetic energy on Te, 31% on Ho and 10% on O; and the lowest mode of the waves that double the cell, at q = (1/2, 0, 0), is 23 cm⁻¹, moving the atoms mostly along b, with 41% of its kinetic energy on Ho, 39% on Te and 12% on O. Under 40 cm⁻¹ the fit can be off by tens of cm⁻¹, and can hide a weak instability. A mode can be low because its atoms are heavy, so these shares needn't show which atom is held most loosely.", "At 600 K its phonons are strongly damped. Heat then also shifts their frequencies, which is left out, and can change the value by a third or more.", "A separate calculation of its harmonic spectrum, by frozen waves, found no imaginary mode at its own wavevectors."]}, "run_times": {"this_property": ["Drawing of randomly displaced supercells: 2 s on 4 vCPUs (AMD EPYC).", "Our DFT code, r²SCAN single point, 58 runs: from 8 s (120 atoms, 1 k-point) to 34 s (120 atoms, 4 k-points) on 16 vCPUs (AMD EPYC), summing to 18 min.", "Our DFT code, r²SCAN single point, 4 runs (72 atoms, 2 k-points): 20 to 22 s each on 4 vCPUs (AMD EPYC), summing to 85 s.", "Our DFT code, r²SCAN DFPT permittivity and Born charges with their ground state (24 atoms, 24 k-points, 96-point k-mesh for the field's response in a reduced basis): 4.3 min on 16 vCPUs (AMD EPYC).", "phono3py and FourPhonon, phonon Boltzmann transport with three-phonon scattering and randomly sampled four-phonon processes, after a fit of force constants to given forces (24 atoms, 245 three-phonon q-points): 4.8 min on 16 vCPUs (Intel Xeon).", "Together these used 7.2 vCPU-hours."]}}